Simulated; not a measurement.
{"formula": "Ba2GeO4", "space_group": "P2_1/c", "property": "band gap under pressure", "method": {"name": "r²SCAN, from cells of slightly less and more volume with the shape and atoms relaxed, at 0 K", "program": "dft", "known_error": "In our tests of r²SCAN on nine mostly stiff crystals without moments, the gap's dE/d ln V was on average 1.0 eV from the measured one and its dE/dP 7 meV per GPa, though a soft crystal's error per GPa can be many times that."}, "notes": ["The remaining notes are on the crystal's structure and ground state.", "The gap in r²SCAN is typically 20 to 30% too narrow, by our tests."], "structure": {"cell": {"a": 6.01, "b": 7.61, "c": 11.832, "beta": 118.13}, "sites": [["Ba", "4e", 0.0355, -0.0012, 0.3028], ["Ba", "4e", 0.3192, 0.658, 0.5793], ["Ge", "4e", 0.336, 0.2209, 0.5805], ["O", "4e", 0.1459, 0.1805, 0.1399], ["O", "4e", 0.231, 0.1826, 0.9269], ["O", "4e", 0.299, 0.5074, 0.073], ["O", "4e", 0.3457, 0.7222, 0.3249]], "relaxed_in": "r²SCAN", "starting_structure": "a calculated one from the Alexandria database"}, "values": {"gap_slope_with_pressure_meV_per_GPa": 97.9, "gap_slope_with_log_volume_eV": -6.66, "least_direct_gap_slope_with_log_volume_eV": -6.99, "hydrostatic_bulk_modulus_GPa": 68.0}, "ground_state": {"method": "r²SCAN", "program": "dft", "energy_above_hull_meV_per_atom": 0, "band_gap_eV": 4.88, "magnetic_order": "none"}, "notes_on_the_results": {"notes": ["With 2% less and more volume (steps of 0.02 in ln V), and the shape and atoms relaxed, the pressure changes by +1.40 and −1.32 GPa, which is a bulk modulus of 68.0 GPa. Each 1% of volume changes a by 0.45%, b by 0.24% and c by 0.24%, and the angles too.", "The r²SCAN gap changes by +134 meV when squeezed and by −132 meV when stretched, so dE/d ln V is −6.66 eV and dE/dP is 97.9 meV per GPa.", "The least direct gap changes by +139 meV when squeezed and by −141 meV when stretched, so its dE/d ln V is −6.99 eV and its dE/dP is 102.8 meV per GPa."]}, "run_times": {"this_property": ["r²SCAN relaxation in a fixed cell, 7 runs (28 atoms, 90 k-points): from 25 s (2 steps) to 46 s (5 steps) on 16 vCPUs (AMD EPYC), summing to 3.9 min.", "r²SCAN single point with band energies, 3 runs (28 atoms, 24 k-points, bands at 29 k-points): 11 to 16 s each on 16 vCPUs (AMD EPYC), summing to 40 s.", "Together these used 73 vCPU-minutes."]}}